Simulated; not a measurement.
{"formula": "RhF3", "space_group": "R-3c", "property": "point defect", "of": {"defect": "interstitial F"}, "method": {"name": "r²SCAN supercell at one k-point, searched from several starting structures in PBEsol, relaxed in VASP, given its energies by single points in our DFT code, corrected for its size, and set against HSE06's band edges", "program": "VASP 6.6.1 for the supercells' structures, with our DFT code for their energies, our DFT code for the band edges and the permittivity, our DFT code for the search for higher spins, and pydefect 0.10.1 for the correction", "known_error": "This sort of defect wasn't checked systematically, but donors' levels deeper than 0.1 eV were 0.4 eV from measured ones on average, and anion vacancies' 0.6 eV; formation energies were 0.5 eV off for Schottky and Frenkel pairs, nearly all in halides, and a like calculation of neutral oxygen vacancies was 0.8 eV off. All those tests but the oxygen vacancies' had VASP's energies for the supercells, and not our DFT code's. For those energies the cells weren't relaxed again in our DFT code, which would usually change the energies only slightly."}, "notes": ["Charges from +1 to −1 were calculated, in a supercell of 64 atoms whose images lie 9.8 Å apart. There, at one mean-value k-point, away from Γ, VASP relaxed ten defect structures with PBEsol, and then, with r²SCAN, the best at each charge that the defect held. A relaxation stops, often at its first step in the second functional, once it is predicted to gain under 4 meV more in the first or 8 meV in the second, and that gain is counted. One that runs out of steps may have up to 50 meV left. The size correction (after Kumagai and Oba) uses a static permittivity of 6.4 to 7.3 by axis.", "F₂ is taken as no richer than at 1000 K and 1 bar, and all else is at 0 K.", "The remaining notes are on the crystal's structure and ground state.", "In our tests on compounds of Rh, Ir, Pd, Pt or Au with oxygen or a halogen, the gap in r²SCAN was typically 30 to 50% narrower than HSE06's, which may itself be too wide."], "caution": "Some of these results are doubtful; see the notes after them.", "values": {"host_band_gap_eV": 3.15, "stable_charges": null, "transition_levels": [{"charges": "+1/0", "above_valence_band_eV": null, "below_conduction_band_eV": null}, {"charges": "0/-1", "above_valence_band_eV": null, "below_conduction_band_eV": null}], "formation_energy_with_fermi_level_at_valence_band_top_eV": {"+1": null, "0": null, "-1": 4.55}, "formation_energy_with_fermi_level_in_mid_gap_eV": null, "growth_for_these_energies": {"favours_the_defect": "most", "chemical_potentials_from_elements_at_0_K_eV": {"F": -1.09}, "in_equilibrium_with": ["F₂ gas at 1000 K and 1 bar"]}, "opposite_growth": {"chemical_potentials_from_elements_at_0_K_eV": {"F": -2.42}, "in_equilibrium_with": ["elemental Rh"], "adds_to_formation_energy_eV": 1.32}, "unpaired_electrons": {"+1": null, "0": 1, "-1": 0}}, "structure": {"cell": {"a": 4.884, "c": 13.603}, "sites": [["Rh", "6b", 0, 0, 0], ["F", "18e", 0.3344, 0, 0.25]], "relaxed_in": "r²SCAN", "starting_structure": "a measured one from the Crystallography Open Database"}, "ground_state": {"method": "r²SCAN", "program": "our DFT code", "energy_above_hull_meV_per_atom": 0, "magnetic_order": "none"}, "notes_on_the_results": {"notes": ["Aligned by the mean electrostatic potential, HSE06's valence-band top lies 1.29 eV below r²SCAN's, and its conduction-band bottom 0.55 eV above r²SCAN's, whose gap is 1.31 eV with the supercell's settings. Unless it is said below, a deep level stays put while those edges move, so its depth changes by that edge's shift.", "The formation energies and levels are from single points in our DFT code with r²SCAN, at the same k-point, on the structures that VASP relaxed: the perfect cell's and the defect's at charges of +1, 0 and −1, and also as the trapped hole distorts it. The elements' energies are our DFT code's too, as the chemical potentials are. The structures, the spins, the orbitals that decide which states count and the relaxation that follows a capture are VASP's. So are r²SCAN's own gap and band edges above.", "At a charge of −1, it has 2 Rh at 1.95 to 2.01 Å and 3 F at 2.20 to 2.30 Å, and one F atom has moved 1.0 Å away from it. At a charge of 0, with one unpaired electron and 66% of the atoms' spin on two Rh, it has 1 Rh at 1.88 Å and 2 F at 2.19 to 2.25 Å, and one F atom has moved 0.9 Å away from it. At a charge of +1, it has 1 Rh at 1.87 Å and 3 F at 2.24 Å.", "From its element at 0 K, whatever else that would form, it costs 1.09 eV less.", "Where a closed shell's last filled and first empty orbitals lay close in energy and were at least partly localised, our DFT code relaxed it in r²SCAN both without spin and as a triplet. For the charge of +1, where they lay 0.15 eV apart, the triplet lies 1.04 eV higher than the closed shell once the spread carriers have moved with the band edges (0.25 eV lower before). So the spin at +1 is unsure in r²SCAN. No state with opposed spins and no net moment was sought.", "For the charge of +1 the higher spin is passed over only for how its spread carriers are counted. With the true, wider gap the defect might hold them otherwise than in r²SCAN, and that spin might then be the lower. So the energy at a charge of +1 turns on that, and isn't settled. That leaves the list of stable charges and the level (+1/0) unsettled.", "The following capture's numbers are only for information, and aren't settled, since the energy of one of its two charges isn't. At a charge of −1 the defect can capture a hole from the valence-band top, which frees 2.12 eV. The energy that the atoms then give to phonons is uncertain, since before they move the captured carrier may lie partly in a band, so it isn't given, and nor is what follows from it. Any error in HSE06's gap passes into these energies.", "This method gives each carrier all of its band edge's move from r²SCAN to HSE06, or none of it, though a carrier may really take a part. Carriers that several atoms near the defect share are given none, which may leave the calculated state too low at a charge of +1 and 0. So the energy at a charge of +1 or 0 turns on that, and isn't settled. That leaves the list of stable charges, the formation energy in mid-gap and the levels (+1/0) and (0/−1) unsettled.", "These numbers aren't settled, and are only for information. The charges that came out stable are +1, 0 and −1. With the Fermi level at the valence-band top, the formation energy came out at 1.61 eV at a charge of +1 and 2.43 eV at 0. Counted from the valence-band top, the runs put the level (+1/0) at 0.81 eV and the level (0/−1) at 2.12 eV. In mid-gap the formation energy came out at 2.43 eV.", "Each charge's spin was chosen at a k-point that splits degenerate levels, and in PBEsol unless another came close there or a triplet was run as above, so a higher one may be the true one. Only the nearest neighbours are listed, so longer bonds may be left out. In such a compound of Rh, HSE06's gap may be too wide as well as too narrow, and the levels' depths err with it. The edges' error also passes into the formation energies of charged states, and of those with a shallow or localised carrier."]}, "run_times": {"this_property": ["Our DFT code, r²SCAN single point, 6 runs: from 7 s (8 atoms, 100 k-points) to 62 s (65 atoms, 1 k-point, spin-polarised) on 4 vCPUs, summing to 3.4 min.", "Our DFT code, HSE06 single point with band energies (8 atoms, 196 k-points, bands at 3 k-points): 42 s on 16 vCPUs (AMD EPYC).", "Our DFT code, r²SCAN single point with band energies, 2 runs (8 atoms, 6×6×6 k-mesh): 7 s (bands at 4 k-points) and 28 s (bands at 18 k-points) on 4 vCPUs.", "Our DFT code, r²SCAN DFPT Γ-point phonons, permittivity and Born charges with their ground state (8 atoms, 196 k-points, further k-points of its own for the field's response): 19 s on 16 vCPUs (AMD EPYC).", "pydefect, finite-size charge corrections, 23 runs: 2 to 4 s each on 4 vCPUs, summing to 53 s.", "Our DFT code, r²SCAN relaxation of a supercell's atoms, to compare its spins, 2 runs (65 atoms, 1 k-point): 2.1 min (3 steps) and 14 min (spin-polarised, 9 steps) on 4 vCPUs (Intel Xeon).", "Its runs, timed or not, include those on the perfect crystal, and any on an element, but not those behind its hull of competing phases."]}}